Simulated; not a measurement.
{"formula": "IrWO6", "space_group": "P2_1/c", "property": "relaxed structure and formation energy", "method": {"name": "r²SCAN", "program": "The DFT code, and the DFT code for spin–orbit coupling, in r²SCAN's locally collinear form", "known_error": "On oxides and halides in our tests, it missed measured formation enthalpies by 0.07 eV per atom and volumes by 1% on average. Its competing phases and elements may have used one too. Put on one zero, their energies agreed within 0.13 meV per atom in nine of ten, but about one magnetic run in fifty ended in another state."}, "notes": ["The values with spin–orbit coupling rest on a further run, with no atom moved and the spins started along c. All the others leave it out.", "The hull is built from a list of measured and predicted phases of these elements, in the same method. Most of those were relaxed by a learned potential and then loosely by DFT, which in a few left the potential's cell as it was.", "In our tests the cohesive energies of 22 transition metals missed by 0.4 eV per atom on average, and a compound carries its elements' errors in proportion.", "The states at the Fermi level are averaged over about 0.1 eV.", "A label such as O1 counts that element's sites, in the structure's order.", "The formation energy is relative to fcc Ir, bcc W and O₂ molecules.", "Our list of phases has no other structure of this formula, so none was compared.", "Without a U, r²SCAN can turn an insulating oxide or halide with moments into a metal.", "The magnetic orders were compared without spin–orbit coupling, which is strong on Ir, and can change which is lowest.", "r²SCAN can give a metal moments that are too large, or that the real one lacks, and can choose the wrong order."], "structure": {"cell": {"a": 5.217, "b": 5.268, "c": 9.097, "beta": 125}, "sites": [["Ir", "2a", 0, 0, 0], ["W", "2d", 0.5, 0, 0.5], ["O", "4e", 0.1821, 0.2118, 0.4724], ["O", "4e", 0.3046, 0.0077, 0.2494], ["O", "4e", 0.2613, 0.7106, 0.4722]], "relaxed_in": "r²SCAN", "before_relaxation": {"source": "a calculated one from the Alexandria database", "space_group": "P2_1/c", "cell": {"a": 5.362, "b": 5.368, "c": 9.328, "beta": 125.07}, "sites": [["Ir", "2a", 0, 0, 0], ["W", "2d", 0.5, 0, 0.5], ["O", "4e", 0.2061, 0.2185, 0.4903], ["O", "4e", 0.2679, 0.0022, 0.2485], ["O", "4e", 0.2714, 0.7164, 0.4902]]}}, "values": {"formation_energy_eV_per_atom": -1.403, "energy_above_hull_meV_per_atom": 113, "cohesive_energy_eV_per_atom": 5.42, "band_gap_eV": 0.0, "states_at_fermi_level_per_eV_per_atom": 0.15, "unenhanced_sommerfeld_coefficient_mJ_per_K2_per_mol_of_atoms": 0.35, "density_g_per_cm3": 7.66, "volume_Å3_per_atom": 12.8, "magnetic_order": "antiferromagnetic", "kind_of_order_is_decided_in_this_method": true, "net_moment_μB_per_formula_unit": 0.0, "formation_energy_with_spin_orbit_eV_per_atom": -1.409, "band_gap_with_spin_orbit_eV": 0.0, "states_at_fermi_level_with_spin_orbit_per_eV_per_atom": 0.19, "dimensions_of_bonding": 3, "is_polar": false, "nearest_neighbours_Å": {"Ir–O": 1.88, "W–O": 1.89}, "neighbours": {"Ir": "6 O at 1.88 Å [IrO₆ octahedron]", "W": "6 O at 1.89 Å [WO₆ octahedron]", "O1": "1 Ir at 1.88 Å and 1 W at 1.89 Å (Ir–O–W 158°)", "O2": "1 Ir at 1.88 Å and 1 W at 1.89 Å (Ir–O–W 162°)", "O3": "1 Ir at 1.88 Å and 1 W at 1.89 Å (Ir–O–W 158°)"}, "shortest_distances_of_other_pairs_Å": {"Ir–W": 3.71}, "lowest_mixture_of_other_formulas": [{"formula": "WO3", "space_group": "Pbcn", "share_of_atoms": 0.5, "formation_energy_eV_per_atom": -2.313, "structure_is_from": "the Materials Project"}, {"formula": "IrO2", "space_group": "P4_2/mnm", "share_of_atoms": 0.375, "formation_energy_eV_per_atom": -0.949, "structure_is_from": "the Materials Project"}, {"formula": "O2", "space_group": "C2/m", "share_of_atoms": 0.125, "formation_energy_eV_per_atom": -0.028, "structure_is_from": "the Materials Project"}], "energy_above_that_mixture_meV_per_atom": 113}, "notes_on_the_results": {"notes": ["DFT reaches this structure both by itself and after a learned potential has taken the relaxation's first steps. No distortion of lower symmetry was looked for, except any that an order of spins or orbitals brings, so the crystal may be unstable against one.", "Its electrons could fill whole bands, but these overlap the next by at least 1.29 eV.", "The run with the coupling was started afresh, and also from larger moments. The starts ended within 0.1 meV per atom of each other, and the first is given. The spins' common axis was held where it started, and another may be lower in energy.", "With spin–orbit coupling, Ir's spin density can point many ways within each atom, and r²SCAN has no unique form for that. The run with it takes the locally collinear form, which follows the spin's direction at each point. The gap and Ir's spin can depend strongly on that choice, and on the code. The projected form, which is the DFT code's default and takes only the spin along one axis, tends to give narrower gaps, and the multicollinear form wider ones. None is known to be the most accurate. We haven't tested this form's energies or densities of states against another code."]}, "run_times": {"relaxation_and_ground_state": ["The learned potential PET-MAD, first guess at the structure, which DFT may not use (16 atoms): 10 s on 4 vCPUs (Intel Xeon).", "r²SCAN single point, 23 runs: from 6 s (16 atoms, 160 k-points, light settings) to 2.0 min (16 atoms, 420 k-points, spin-polarised) on 4 vCPUs, summing to 16 min.", "r²SCAN single point (32 atoms, 75 k-points, spin-polarised, light settings): 14 s on 16 vCPUs (AMD EPYC).", "r²SCAN single point, 4 runs (32 atoms, spin-polarised): from 4 s (80 k-points, light settings) to 5 s (240 k-points) on one H100 GPU, summing to 16 s.", "r²SCAN relaxation (16 atoms, 200 k-points, 7 steps): 28 s on 4 vCPUs (Intel Xeon 6975P-C).", "r²SCAN relaxation (16 atoms, 72 k-points, spin-polarised, 6 steps): 4 s on one H100 GPU.", "r²SCAN relaxation, 4 runs (16 atoms): from 31 s (420 k-points, 6 steps) to 58 s (420 k-points, spin-polarised, 6 steps) on 16 vCPUs, summing to 2.8 min.", "r²SCAN single point (32 atoms, 80 k-points, spin-polarised, light settings): 2.1 min on 4 vCPUs (Intel Xeon 6975P-C).", "r²SCAN single point (32 atoms, 80 k-points, spin-polarised, light settings): 34 s on one H100 GPU.", "r²SCAN single point with band energies (16 atoms, 420 k-points, bands at 535 k-points, spin-polarised): 5 s on one H100 GPU.", "r²SCAN single point (16 atoms, 96 k-points, with the density of states on a finer mesh, spin-polarised): 5.5 min on 4 vCPUs (Intel Xeon).", "r²SCAN+SOC single point, 2 runs (16 atoms, 96 k-points, with the density of states on a finer mesh): 50 to 79 min each on 4 vCPUs (Intel Xeon).", "Together these used 11 vCPU-hours and 59 s of an H100."]}}